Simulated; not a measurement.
{"formula": "MgAl4VO8", "space_group": "R3m", "property": "magnetic ground state among collinear orders", "method": {"name": "r²SCAN+U (U = 1 eV on V)", "program": "dft", "known_error": "On oxides and halides with a U in our tests, it told rightly whether a magnet has a net moment or is an antiferromagnet in 158 of 184, missed measured ordered moments by 0.3 μB on average, and gave an order to 10 of 11 that really have none. Its competing phases and elements may have used any of our builds. Put on one zero, their energies agreed within 0.13 meV per atom in nine of ten, but about one magnetic run in fifty ended in another state."}, "notes": ["The moments are spins alone, and a site's is that within a sphere whose radius is about 0.4 of its atom's shortest bond.", "In our tests on oxides, the gap in r²SCAN with a U missed measured ones by 0.5 eV on average, and was about as often too wide as too narrow."], "caution": "Some of these results are doubtful; see the notes after them.", "values": {"magnetic_order": "antiferromagnetic", "kind_of_order_is_decided_in_this_method": true, "net_moment_μB_per_formula_unit": 0.0, "site_moments_μB": {"V": [2.16, -2.16]}, "list_of_orders": [{"order": "the ground state's order (spins opposed in none of the V–V pairs at 5.71 Å and all at 5.79 Å)", "energy_meV_per_magnetic_atom": -3.3}, {"order": "spins opposed in 2/3 of the V–V pairs at 5.71 Å and 2/3 at 5.79 Å", "energy_meV_per_magnetic_atom": -2.8}, {"order": "spins opposed in 2/3 of the V–V pairs at 5.71 Å and 1/3 at 5.79 Å", "energy_meV_per_magnetic_atom": -1.7}, {"order": "parallel spins", "energy_meV_per_magnetic_atom": 0}]}, "structure": {"cell": {"a": 5.707, "c": 14.285}, "sites": [["Mg", "3a", 0, 0, 0], ["Al", "3a", 0, 0, 0.2418], ["Al", "9b", 0.171, 0.829, 0.4548], ["V", "3a", 0, 0, 0.623], ["O", "3a", 0, 0, 0.3754], ["O", "3a", 0, 0, 0.8624], ["O", "9b", 0.1544, 0.8456, 0.7189], ["O", "9b", 0.1708, 0.8292, 0.1948]], "relaxed_in": "r²SCAN+U (U = 1 eV on V)", "starting_structure": "a calculated one from the Alexandria database"}, "ground_state": {"method": "r²SCAN+U", "program": "dft", "energy_above_hull_meV_per_atom": 70}, "notes_on_the_results": {"notes": ["By their coarse meshes of k-points, the list's energies can be several meV off.", "The lowest calculated mixture of competing phases rests on the fitted energy of V, with which that metal's compounds are usually off by 0.1 eV for each of its atoms, and seldom by over 0.3. Alloys and other metal-rich compounds of V are left out in r²SCAN+U, and one of them might lower the mixture.", "Spins are parallel out to 5.71 Å, and opposed in all of the V–V pairs at 5.79 Å and in all at 8.13 Å. The spins form alternating (001) layers, 4.8 Å apart.", "This is the lowest state found from five collinear starts. The list's distances and energies, per V, are from rougher runs with fewer k-points, on the structure relaxed from parallel spins. With the full k-points, and relaxed only where that promised a gain, this state lies 3.2 meV per V below parallel spins. Relaxing this order promised next to no gain, so its structure is the one to which the parallel start relaxed. The list leaves out the state without moments, which lies at +3095."]}}